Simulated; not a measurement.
{"material": "amorphous Ge₀.₈Al₀.₂O₁.₉ on 4H-SiC", "family": "amorphous insulators on GaN and silicon carbide", "design": {"channel": "4H-SiC", "host": "Ge", "guest": "Al", "share": 0.2, "nitrogen": 0}, "what": "one cell of amorphous Ge₀.₈Al₀.₂O₁.₉", "formula": "Al8Ge32O76", "method": "Quenched from the melt with the learned potential PET-MAD, which also gave the vibrations, and relaxed with its cell in r²SCAN (our DFT code). The gap with vibrations is from one snapshot, so its difference from the gap at rest is noisy. A gap is at Γ. It passes over one filled level for every 20 anions, and up to as many empty ones that are spread over fewer than ten atoms. The optical permittivity is from r²SCAN in VASP.", "check_against_measurements": {"summary": "Barriers for holes were compared with 18 photoemission values from three groups, mostly of simple oxides on GaN. A change of insulator within one group's values was 0.63 eV off, against 1.03 eV for predicting no change, but among the metal oxides alone it was hardly better than predicting no change. Barriers for electrons failed the same check (1.6 eV off, no better than no change), and oxynitrides, the interface's own dipole and the other properties are unchecked.", "properties": {"barrier for holes": {"bar": "missed, with an error in a change of 0.63 eV, where 0.5 was allowed and predicting no change gives 1.03", "least_change_taken_as_resolved": "0.65 eV"}}, "failed": {"barrier for electrons": "an error in a change of 1.63 eV, against a bar of 0.50 and 1.60 for predicting no change"}}, "known_limit": "Against 12 measured cases on GaN and SiC, ten of this method's conduction edges were within about 0.8 eV, as often high as low. MgO's was about 3 eV too low, and that of an oxide of Al and Ti 1.5 eV too high. So a change in the barrier for electrons between insulators was no better than predicting none.", "caveats": ["By our own rule, a cell is partly crystallised if its cations' strongest Bragg peak is over half a perfect crystal's. Glassy ones have 0.15 to 0.4 of it, and some lie between.", "The hybrid's gaps of these glasses can miss those of real films by about 2 eV either way. Silica's is 9.9 eV against a measured 8.9 (Afanas'ev and Stesmans, 2000), and MgO's barriers on GaN are 2.3 eV for holes and 0.1 for electrons, against a measured 1.2 and 2.8 (Supardan and colleagues, 2019)."], "quench_ps": 13.8, "partly_crystallised": false, "density_g_cm3": 3.116, "optical_permittivity_zz": 2.385, "gap_ev": {"r2scan": 3.676, "hse06": 4.87, "dielectric_dependent_pbe0": 7.434, "dielectric_dependent_pbe0_with_vibrations": 7.332}, "cations": {"Al": {"anions_around": 4.25, "median_bond_angstrom": 1.753}, "Ge": {"anions_around": 4.094, "median_bond_angstrom": 1.753}}, "largest_force_left_ev_angstrom": 0.024, "structure_from_learned_potential": {"lattice_angstrom": [[12.532, 0.0, 0.0], [0.0, 12.532, 0.0], [0.0, 0.0, 12.532]], "sites_fractional": [["O", 0.0872, 0.7929, 0.9802], ["Ge", 0.202, 0.3935, 0.7448], ["O", 0.745, 0.3262, 0.5937], ["Ge", 0.7846, 0.3559, 0.4498], ["Ge", 0.2095, 0.9884, 0.6158], ["O", 0.7502, 0.671, 0.125], ["O", 0.733, 0.3918, 0.2178], ["Ge", 0.474, 0.1722, 0.941], ["Al", 0.6192, 0.4332, 0.2888], ["O", 0.6298, 0.1752, 0.1978], ["O", 0.768, 0.0973, 0.5966], ["O", 0.984, 0.2409, 0.2584], ["O", 0.8279, 0.0878, 0.2217], ["O", 0.7109, 0.9637, 0.1399], ["Ge", 0.1073, 0.7365, 0.337], ["O", 0.0008, 0.0789, 0.7125], ["O", 0.414, 0.8048, 0.4318], ["Ge", 0.7638, 0.3703, 0.0879], ["O", 0.427, 0.2388, 0.8197], ["O", 0.1652, 0.8523, 0.4057], ["O", 0.4472, 0.2361, 0.0591], ["Ge", 0.0615, 0.3557, 0.9277], ["O", 0.8021, 0.884, 0.5226], ["Ge", 0.7098, 0.7078, 0.9867], ["O", 0.3282, 0.9339, 0.2711], ["O", 0.6437, 0.8254, 0.9955], ["Ge", 0.8638, 0.5815, 0.1452], ["Al", 0.3755, 0.1123, 0.7596], ["O", 0.8926, 0.4409, 0.4534], ["Ge", 0.5861, 0.8887, 0.1136], ["O", 0.9426, 0.9092, 0.1092], ["Al", 0.7918, 0.019, 0.4882], ["Ge", 0.9695, 0.2374, 0.1188], ["O", 0.1302, 0.5087, 0.7085], ["O", 0.4492, 0.0267, 0.4427], ["Ge", 0.6627, 0.4275, 0.6587], ["O", 0.6591, 0.3732, 0.9977], ["O", 0.1755, 0.9702, 0.0937], ["O", 0.8091, 0.0439, 0.9547], ["O", 0.57, 0.7735, 0.1943], ["Ge", 0.0565, 0.9966, 0.156], ["O", 0.6394, 0.5998, 0.9423], ["Ge", 0.8004, 0.2087, 0.6641], ["O", 0.4862, 0.0676, 0.6924], ["Ge", 0.6779, 0.0546, 0.2527], ["O", 0.0141, 0.2363, 0.8722], ["Ge", 0.6265, 0.4674, 0.8993], ["Ge", 0.5542, 0.9504, 0.7244], ["O", 0.6824, 0.9786, 0.776], ["O", 0.9261, 0.2675, 0.6605], ["O", 0.1315, 0.0298, 0.5098], ["O", 0.551, 0.977, 0.2448], ["Ge", 0.5013, 0.2342, 0.1912], ["Ge", 0.0394, 0.9602, 0.7736], ["O", 0.0594, 0.0278, 0.2872], ["O", 0.9839, 0.4625, 0.8794], ["O", 0.7012, 0.0344, 0.3853], ["O", 0.9748, 0.8315, 0.3946], ["O", 0.4095, 0.1531, 0.2611], ["Ge", 0.0123, 0.7789, 0.0942], ["O", 0.6134, 0.574, 0.286], ["O", 0.5535, 0.8836, 0.599], ["O", 0.1271, 0.8969, 0.6876], ["O", 0.6039, 0.1261, 0.9411], ["O", 0.6596, 0.398, 0.4177], ["O", 0.4963, 0.4453, 0.8677], ["O", 0.1044, 0.9954, 0.8913], ["O", 0.9221, 0.8885, 0.7959], ["O", 0.2532, 0.0886, 0.7029], ["Ge", 0.4309, 0.0233, 0.3042], ["Ge", 0.7135, 0.0826, 0.864], ["Ge", 0.9035, 0.1482, 0.3285], ["O", 0.8421, 0.2569, 0.0662], ["O", 0.388, 0.0646, 0.8984], ["O", 0.4764, 0.9416, 0.052], ["O", 0.7522, 0.7725, 0.3275], ["O", 0.141, 0.2806, 0.6871], ["O", 0.8188, 0.2288, 0.4058], ["Al", 0.8394, 0.0199, 0.0863], ["Ge", 0.8911, 0.7551, 0.8053], ["Ge", 0.3011, 0.8228, 0.3524], ["Ge", 0.6661, 0.6925, 0.2509], ["O", 0.8598, 0.5753, 0.2797], ["O", 0.8357, 0.7286, 0.9313], ["O", 0.4872, 0.8767, 0.8188], ["O", 0.9723, 0.6485, 0.0929], ["O", 0.6965, 0.5458, 0.59], ["O", 0.0525, 0.6189, 0.3807], ["O", 0.8615, 0.6599, 0.4913], ["O", 0.3291, 0.4045, 0.704], ["O", 0.0053, 0.6766, 0.7939], ["O", 0.5097, 0.3622, 0.2386], ["O", 0.7977, 0.7194, 0.7063], ["Ge", 0.0083, 0.5403, 0.7653], ["Al", 0.0541, 0.9613, 0.4146], ["Al", 0.4182, 0.9243, 0.9275], ["Ge", 0.4409, 0.9113, 0.5222], ["O", 0.9231, 0.0483, 0.4278], ["O", 0.8503, 0.4784, 0.0563], ["O", 0.9831, 0.0993, 0.0851], ["O", 0.5382, 0.3763, 0.6562], ["O", 0.0809, 0.8001, 0.2118], ["O", 0.0581, 0.3303, 0.0655], ["O", 0.9087, 0.5214, 0.668], ["Ge", 0.175, 0.9037, 0.9688], ["Al", 0.928, 0.5619, 0.3989], ["O", 0.7124, 0.4507, 0.7884], ["O", 0.2467, 0.7035, 0.3062], ["Al", 0.4481, 0.3707, 0.7622], ["Ge", 0.0301, 0.2127, 0.7347], ["Ge", 0.8442, 0.7931, 0.4317], ["Ge", 0.8145, 0.6114, 0.6212], ["O", 0.7514, 0.1995, 0.7938], ["O", 0.192, 0.3786, 0.8859], ["O", 0.3217, 0.9092, 0.5931], ["O", 0.2963, 0.8602, 0.9323]]}, "structure_after_r2scan": {"lattice_angstrom": [[12.749, -0.248, -0.272], [-0.248, 12.455, 0.174], [-0.272, 0.174, 12.617]], "sites_fractional": [["O", 0.0765, 0.8042, 0.9863], ["Ge", 0.2031, 0.4034, 0.7511], ["O", 0.7397, 0.3176, 0.5932], ["Ge", 0.7822, 0.3505, 0.4517], ["Ge", 0.2111, 0.9926, 0.6132], ["O", 0.7499, 0.6688, 0.1214], ["O", 0.7334, 0.3919, 0.2118], ["Ge", 0.4785, 0.1731, 0.9358], ["Al", 0.6234, 0.4271, 0.2811], ["O", 0.6316, 0.1723, 0.1958], ["O", 0.7763, 0.0886, 0.5991], ["O", 0.9798, 0.2469, 0.2604], ["O", 0.8251, 0.0899, 0.2233], ["O", 0.7095, 0.9617, 0.1421], ["Ge", 0.1033, 0.7376, 0.3386], ["O", 0.0099, 0.0825, 0.7039], ["O", 0.4035, 0.7987, 0.4431], ["Ge", 0.7634, 0.3684, 0.0849], ["O", 0.4312, 0.242, 0.8145], ["O", 0.1662, 0.8538, 0.4047], ["O", 0.4526, 0.2328, 0.0516], ["Ge", 0.0662, 0.3518, 0.9288], ["O", 0.8049, 0.8794, 0.5209], ["Ge", 0.7148, 0.7128, 0.9826], ["O", 0.333, 0.9229, 0.2668], ["O", 0.6425, 0.8229, 0.9938], ["Ge", 0.86, 0.5799, 0.1479], ["Al", 0.3783, 0.1152, 0.756], ["O", 0.887, 0.4408, 0.4598], ["Ge", 0.589, 0.8824, 0.1096], ["O", 0.9363, 0.9116, 0.113], ["Al", 0.7975, 0.0167, 0.4888], ["Ge", 0.9667, 0.2412, 0.1214], ["O", 0.1337, 0.5208, 0.7198], ["O", 0.4542, 0.0202, 0.4384], ["Ge", 0.6631, 0.4192, 0.6551], ["O", 0.6601, 0.3729, 0.9914], ["O", 0.1668, 0.9836, 0.0962], ["O", 0.8033, 0.0432, 0.9594], ["O", 0.5739, 0.766, 0.1907], ["Ge", 0.0521, 0.0006, 0.159], ["O", 0.6562, 0.6023, 0.9252], ["Ge", 0.8002, 0.2028, 0.6659], ["O", 0.4858, 0.0692, 0.6962], ["Ge", 0.6783, 0.0508, 0.2525], ["O", 0.0203, 0.2307, 0.8729], ["Ge", 0.6342, 0.4684, 0.8898], ["Ge", 0.5429, 0.948, 0.7321], ["O", 0.6711, 0.9731, 0.7859], ["O", 0.9222, 0.27, 0.6672], ["O", 0.1315, 0.0316, 0.5071], ["O", 0.5537, 0.9688, 0.2458], ["Ge", 0.5054, 0.2276, 0.1846], ["Ge", 0.0459, 0.963, 0.7679], ["O", 0.061, 0.0322, 0.2879], ["O", 0.9868, 0.4556, 0.8786], ["O", 0.7056, 0.0336, 0.3855], ["O", 0.9748, 0.8347, 0.3965], ["O", 0.415, 0.142, 0.2509], ["Ge", 0.0037, 0.7845, 0.097], ["O", 0.619, 0.5679, 0.2825], ["O", 0.5426, 0.8811, 0.61], ["O", 0.1315, 0.9002, 0.6888], ["O", 0.6055, 0.1304, 0.9389], ["O", 0.6598, 0.3852, 0.4099], ["O", 0.5042, 0.4526, 0.8568], ["O", 0.1096, 0.0023, 0.8862], ["O", 0.9288, 0.8886, 0.7847], ["O", 0.2573, 0.097, 0.6944], ["Ge", 0.4377, 0.013, 0.3001], ["Ge", 0.7081, 0.0805, 0.8673], ["Ge", 0.9005, 0.1523, 0.3308], ["O", 0.8403, 0.2581, 0.0661], ["O", 0.3897, 0.065, 0.8946], ["O", 0.4816, 0.9384, 0.0494], ["O", 0.7585, 0.7727, 0.3213], ["O", 0.1371, 0.2929, 0.6898], ["O", 0.8234, 0.2275, 0.4109], ["Al", 0.8362, 0.0219, 0.0913], ["Ge", 0.8946, 0.755, 0.8076], ["Ge", 0.296, 0.8188, 0.3559], ["Ge", 0.6723, 0.6883, 0.2463], ["O", 0.8545, 0.5768, 0.2817], ["O", 0.8383, 0.7464, 0.9331], ["O", 0.4701, 0.8753, 0.8231], ["O", 0.9665, 0.6516, 0.0984], ["O", 0.7022, 0.5378, 0.5851], ["O", 0.0448, 0.6216, 0.3871], ["O", 0.86, 0.6598, 0.492], ["O", 0.3269, 0.4147, 0.7093], ["O", 0.0045, 0.6761, 0.8085], ["O", 0.5136, 0.356, 0.2289], ["O", 0.8011, 0.7108, 0.7093], ["Ge", 0.0122, 0.5429, 0.7705], ["Al", 0.0541, 0.9629, 0.4126], ["Al", 0.4102, 0.924, 0.9306], ["Ge", 0.4351, 0.9092, 0.5256], ["O", 0.9253, 0.0483, 0.4267], ["O", 0.8509, 0.4793, 0.0575], ["O", 0.976, 0.1032, 0.0901], ["O", 0.5356, 0.376, 0.652], ["O", 0.0751, 0.806, 0.215], ["O", 0.0593, 0.3296, 0.0663], ["O", 0.9168, 0.5244, 0.667], ["Ge", 0.1695, 0.9131, 0.9764], ["Al", 0.9215, 0.5632, 0.4034], ["O", 0.716, 0.4438, 0.7839], ["O", 0.2356, 0.7004, 0.3102], ["Al", 0.4483, 0.3765, 0.7557], ["Ge", 0.0309, 0.2164, 0.7355], ["Ge", 0.8467, 0.7944, 0.4306], ["Ge", 0.8181, 0.608, 0.6217], ["O", 0.7481, 0.1947, 0.7906], ["O", 0.1946, 0.3812, 0.8909], ["O", 0.3194, 0.9158, 0.5923], ["O", 0.2871, 0.8663, 0.9495]]}, "run_times": ["r²SCAN and HSE06 on the channel's crystal in our DFT code (8 atoms): 8 s on 16 vCPUs (Intel Xeon).", "melt, quench and vibrations of the glass with PET-MAD, 6 runs (116 atoms): 2,200 to 2,791 s each on 4 vCPUs (AMD EPYC).", "r²SCAN relaxation of the glass in our DFT code, 6 runs (116 atoms): 243 to 450 s each on 16 vCPUs (Intel Xeon).", "levels of the glass in our DFT code, once with HSE06 and twice with dielectric-dependent PBE0, 6 runs (116 atoms): 543 to 1,738 s each on 16 vCPUs (Intel Xeon).", "melt and quench of the insulator on the channel with PET-MAD, 10 runs (296 atoms): 843 to 3,537 s each on 16 vCPUs (AMD EPYC, Intel Xeon).", "r²SCAN relaxation of the stack in our DFT code, 10 runs (392 atoms): 202 to 500 s each on 16 vCPUs (Intel Xeon)."]}